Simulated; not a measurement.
{"title": "HCl breaking the Si–C back bond of (*CH₂)₂(*O)SiF, on α-cristobalite SiO₂(101) with 4.9 single silanols per nm²", "sort": "cleavage of a back bond", "process": "chemical etching, by neutral molecules or atoms in a vacuum, with no ions, light or solvent", "equation": "(*CH₂)₂(*O)SiF + HCl(g) → (*CH₂)(*O)SiClF + *CH₃", "notation": "A star marks an atom that is bound to the rest of the solid, a dot a dangling bond, and (g) one molecule or atom in the gas.", "surface": "α-cristobalite SiO₂(101) with 4.9 single silanols per nm². CH₂ took the place of two of the O atoms that bind the reacting atom to the solid. On the reacting Si atom, F took the place of OH.", "molecules": ["HCl, hydrogen chloride"], "series": [{"series": "A molecule breaks one of a surface atom's bonds (the proton's relay: none; the surface: α-cristobalite SiO₂(101) with 4.9 single silanols per nm²; the site: 1; the bond: to *CH₂ (a back bond); the atom's end groups: F; the atom's bonds to the solid: 3; the atom's replaced neighbours: 2 CH₂)", "what_changes": "the etchant", "here": "HCl"}, {"series": "A molecule breaks one of a surface atom's bonds (the etchant: HCl; the proton's relay: none; the surface: α-cristobalite SiO₂(101) with 4.9 single silanols per nm²; the site: 1; the atom's end groups: F; the atom's bonds to the solid: 3; the atom's replaced neighbours: 2 CH₂; the kind of bond: one to the solid)", "what_changes": "the bond", "here": "to *CH₂ (a back bond)"}, {"series": "A molecule breaks one of a surface atom's bonds (the etchant: HCl; the proton's relay: none; the surface: α-cristobalite SiO₂(101) with 4.9 single silanols per nm²; the site: 1; the atom's end groups: F; the atom's bonds to the solid: 3; the kind of bond: one to the solid)", "what_changes": "the atom's replaced neighbours, and where an atom has unlike bonds the one that breaks", "here": "2 CH₂, bond to *CH₂ (a back bond)"}], "method": {"slab": "The slab was cut from the bulk crystal, with two sheets of tetrahedra. Its lowest layers are held at the bulk's places, and their cut bonds are capped with H. Its top was annealed with the learned potential PET-MAD-S 1.6, and r²SCAN+rVV10 then chose among several forms. For this record DFT relaxed all but the 40 held atoms of the slab's 115 (Si₃₂C₂H₁₉O₆₁F), in a periodic cell of 12.86 by 12.86 Å at 99° (1.63 nm²) that is 25 Å high.", "dft": "Plane-wave PAW DFT, with a cutoff of 570 eV (around which the plane waves fade out), the Γ point alone, Gaussian smearing of 0.01 eV and a dipole correction. Each gas is one molecule in a box, at the same cutoff. Structures were converged on r²SCAN+rVV10's own forces, to 0.03 eV/Å unless a doubt says otherwise, by our optimiser, in which a learned potential only chooses the next point. Each energy is then a single point with a search for lower electronic states, magnetic ones included. The values in HSE06-D3(BJ), rev-vdW-DF2, RPBE and ωB97M-V are such single points on r²SCAN+rVV10's structures, and not those methods' own minima or saddles. RPBE has no dispersion term, so can put a state that dispersion binds, as it does a large adsorbed molecule, far too high.", "search": "Paths were searched with the potential PET-MAD (PET-MAD-S 1.6, learned from r²SCAN without spin), with D3(BJ) added. From 2 choices of reacting atoms it relaxed 156 poses with the bonds half made, tried to climb from 6 of them to saddles, and drove the bonds from 16 other starts, and found 16 paths, repeats included. 3 of the lowest paths were then tried in DFT. The record gives one that runs downhill from the gas if there is one, and otherwise the lowest, preferring those without side reactions. Each saddle has a negative curvature in DFT, and was followed down on both sides. A lower path, or another reaction altogether, may exist. Any barrier between the gas and the path's start wasn't searched for in DFT. Beside those counts, a second search from 25 new starts, with another learned potential, offered DFT no further path. The lowest product was also sought by a second search, from new starts.", "clusters": "A value “on a cluster” is the slab's in ωB97M-V, plus the named method's less ωB97M-V's on C2H10ClFOSi2, which is cut from each structure around the reacting atoms, with H on its 5 cut bonds. A gas is its own cluster. Those runs are the DFT code's, all-electron and scalar-relativistic, with the functionals in x2c-TZVPPall with added diffuse functions, and with no counterpoise correction. CCSD(T) is on restricted Hartree–Fock orbitals, with a frozen core and frozen natural orbitals, in x2c-TZVPPall, and MP2 adds the step to x2c-QZVPPall with diffuse functions, without extrapolating. Whatever the cluster leaves out, such as most of a molecule's binding by dispersion, stays the hybrid's. As a test of the cut, the change from r²SCAN+rVV10 to ωB97M-V in the barrier differs by 0.05 eV between cluster and slab, or 3% of that value. The lowest product has a cluster of its own, around its reacting atoms and any other changed bonds, which is cut from the surface before the step too. No test of that cut is given.", "zero_point_terms": "They are harmonic, from the vibrations of 12 atoms at and around the reacting bonds, with all the others held.", "warnings": "The optimiser's points go through the program's interface for dynamics, which can warn of a trajectory's energy whenever the search jumps to an unrelated structure. A real change of electronic state at a given structure shows against its single point, and is then listed as a doubt."}, "known_errors": ["Where 17 saddles from the same search were set against experiments, mostly for small molecules on silicon and metals, r²SCAN+rVV10's energy from the gas was off by 0.38 eV on average (70% of their mean size), and too low in 16. Against seven measured activation energies of eliminations from silanes, halodisilanes and germanes in the gas, r²SCAN+rVV10 with zero-point terms was off by 0.18 eV on average (8%), and missed our mark on the changes between like reactions (0.28 eV off, or about 100% of their mean size). On those molecules ωB97M-V (7%) and CCSD(T) (5%) met our marks. The highest step of one atom's removal didn't predict the measured activation energies of eight whole etches of Si and SiO₂, and missed our mark. Three of those, all by halogens or their atoms, had a stage for which no path to a stable product was found, and the other five were off by 0.8 eV on average (about 80%).", "In a random 44 steps with a whole barrier, a harder search from another seed moved that by a mean 0.04 eV (3%), and lowered no highest saddle by over 0.05 eV, but in two it found only a barrier 0.3 or 0.5 eV (5 or 48%) higher. Of eight with a partial or stray path, it lowered one by 1.05 eV (75% of those barriers' mean). Of 11 with no barrier, it gave a saddle in one. ", "Energies are electronic ones, extrapolated to no smearing, with no zero-point, thermal or entropy terms and no spin–orbit coupling. They hold for this slab and coverage, and the slab's size wasn't varied for this case."], "reacting_bonds": {"mechanism_searched": "The reacting Si atom gains Cl, and the C atom from which it parts gains H.", "site_and_mechanism": "directly", "bonds_to_form": ["Si81–Cl116", "C78–H117"], "bonds_to_break": ["Cl116–H117", "Si81–C78"]}, "outcome": "One saddle was found on the path.", "values": [{"quantity": "barrier", "definition": "The energy of the saddle less that of the adsorbed complex. The path itself starts 0.17 eV above the latter, and no barrier between those two was calculated.", "eV": {"r²SCAN+rVV10": 1.99, "CCSD(T) on a cluster": 2.23, "HSE06-D3(BJ)": 2.03, "rev-vdW-DF2": 1.95, "RPBE": 1.99, "ωB97M-V": 2.12}, "agreement": "The slab's 4 methods with dispersion span 0.17 eV, or 9% of r²SCAN+rVV10's value.", "zero_point_term_to_add_eV": {"r²SCAN+rVV10": 0.05}}, {"quantity": "saddle's energy from the gas", "definition": "The energy of the saddle less that of the reactants apart. It's negative where the saddle lies below the gas's level.", "eV": {"r²SCAN+rVV10": 1.48, "CCSD(T) on a cluster": 1.78, "HSE06-D3(BJ)": 1.53, "rev-vdW-DF2": 1.47, "RPBE": 1.83, "ωB97M-V": 1.66}, "agreement": "The slab's 4 methods with dispersion agree on the sign, and span 0.19 eV, or 13% of r²SCAN+rVV10's value. RPBE, without dispersion, has the same sign as r²SCAN+rVV10.", "zero_point_term_to_add_eV": {"r²SCAN+rVV10": 0.11}}, {"quantity": "reverse barrier", "definition": "The energy of the saddle less that of the path's end.", "eV": {"r²SCAN+rVV10": 1.53, "CCSD(T) on a cluster": 1.76, "HSE06-D3(BJ)": 1.52, "rev-vdW-DF2": 1.37, "RPBE": 1.32, "ωB97M-V": 1.68}, "agreement": "The slab's 4 methods with dispersion span 0.31 eV, or 20% of r²SCAN+rVV10's value.", "zero_point_term_to_add_eV": {"r²SCAN+rVV10": -0.08}}, {"quantity": "adsorption energy", "definition": "The energy of the adsorbed complex less that of the reactants apart. It's negative where the gas binds, before it reacts. Only places near the reacting sites were searched.", "eV": {"r²SCAN+rVV10": -0.51, "CCSD(T) on a cluster": -0.45, "HSE06-D3(BJ)": -0.51, "rev-vdW-DF2": -0.48, "RPBE": -0.16, "ωB97M-V": -0.46}, "agreement": "The slab's 4 methods with dispersion agree on the sign, and span 0.05 eV, or 10% of r²SCAN+rVV10's value. RPBE, without dispersion, has the same sign as r²SCAN+rVV10.", "zero_point_term_to_add_eV": {"r²SCAN+rVV10": 0.06}}, {"quantity": "reaction energy", "definition": "The energy of the path's end less that of the reactants apart. It's negative where the step releases energy. The product is the minimum in which this path ends, and may not be the lowest.", "eV": {"r²SCAN+rVV10": -0.05, "CCSD(T) on a cluster": 0.02, "HSE06-D3(BJ)": 0.01, "rev-vdW-DF2": 0.1, "RPBE": 0.52, "ωB97M-V": -0.01}, "agreement": "The slab's 4 methods with dispersion disagree on the sign, and span 0.15 eV. RPBE, without dispersion, has the opposite sign to r²SCAN+rVV10.", "zero_point_term_to_add_eV": {"r²SCAN+rVV10": 0.18}}, {"quantity": "reaction energy to the lowest product found", "definition": "The same equation's energy, to the lowest product of a separate search over sites and conformers, which a learned potential proposed and DFT relaxed. No path to that product was calculated. This case's series take this value. Its route or site: directly. In it Si81 is bonded to F115, O57, C78 and Cl116; C85 is bonded to H112, H117, H111 and Si61; Cl116 is bonded to Si81; H117 is bonded to C85.", "eV": {"r²SCAN+rVV10": -0.29, "CCSD(T) on a cluster": -0.21, "HSE06-D3(BJ)": -0.19, "rev-vdW-DF2": -0.09, "RPBE": 0.54, "ωB97M-V": -0.23}, "agreement": "The slab's 4 methods with dispersion agree on the sign, and span 0.20 eV, or 69% of r²SCAN+rVV10's value. RPBE, without dispersion, has the opposite sign to r²SCAN+rVV10."}], "rate_constants": {"about": "log₁₀ of rates in s⁻¹ over one saddle at one site, by harmonic transition-state theory. Each takes its method's energies, and r²SCAN+rVV10's quantum vibrations of the atoms that the zero-point terms cover, with those under 50 cm⁻¹ raised to that. The spread is that of the methods with dispersion. It isn't the whole error, since tunnelling, other paths, anharmonic motion and the other atoms' entropy are left out. None is given where a barrier is too low for the theory, or from a molecule that the method binds by under 3kT. They haven't been checked against measurements, and aren't rates of growth or etching.", "tables": [{"of": "From the gas over the saddle. It's for a free site and an ideal gas at 1 Torr, and holds while adsorbed molecules mostly desorb again. None is given where they would mostly fill the site.", "rates": [{"celsius": 25, "log10_per_second": {"r²SCAN+rVV10": -24.4, "CCSD(T) on a cluster": -29.4, "HSE06-D3(BJ)": -25.2, "rev-vdW-DF2": -24.3, "RPBE": -30.4, "ωB97M-V": -27.5}, "spread_in_decades": 5.1}, {"celsius": 250, "log10_per_second": {"r²SCAN+rVV10": -13.0, "CCSD(T) on a cluster": -15.9, "HSE06-D3(BJ)": -13.4, "rev-vdW-DF2": -12.9, "RPBE": -16.4, "ωB97M-V": -14.8}, "spread_in_decades": 3.0}, {"celsius": 600, "log10_per_second": {"r²SCAN+rVV10": -6.9, "CCSD(T) on a cluster": -8.6, "HSE06-D3(BJ)": -7.1, "rev-vdW-DF2": -6.8, "RPBE": -8.9, "ωB97M-V": -7.9}, "spread_in_decades": 1.8}]}, {"of": "From the adsorbed complex over the saddle. The molecule can desorb instead, so this doesn't rank gases by how readily they react.", "rates": [{"celsius": 25, "log10_per_second": {"r²SCAN+rVV10": -22.6, "CCSD(T) on a cluster": -26.7, "HSE06-D3(BJ)": -23.3, "rev-vdW-DF2": -21.9, "RPBE": -22.6, "ωB97M-V": -24.8}, "spread_in_decades": 4.8}, {"celsius": 250, "log10_per_second": {"r²SCAN+rVV10": -7.8, "CCSD(T) on a cluster": -10.1, "HSE06-D3(BJ)": -8.2, "rev-vdW-DF2": -7.4, "RPBE": null, "ωB97M-V": -9.1}, "spread_in_decades": 2.7}, {"celsius": 600, "log10_per_second": {"r²SCAN+rVV10": 0.0, "CCSD(T) on a cluster": -1.4, "HSE06-D3(BJ)": -0.2, "rev-vdW-DF2": 0.3, "RPBE": null, "ωB97M-V": -0.7}, "spread_in_decades": 1.7}]}, {"of": "Backwards from the path's end over the saddle.", "rates": [{"celsius": 25, "log10_per_second": {"r²SCAN+rVV10": -12.1, "CCSD(T) on a cluster": -16.0, "HSE06-D3(BJ)": -11.9, "rev-vdW-DF2": -9.5, "RPBE": -8.5, "ωB97M-V": -14.6}, "spread_in_decades": 6.5}, {"celsius": 250, "log10_per_second": {"r²SCAN+rVV10": -1.4, "CCSD(T) on a cluster": -3.7, "HSE06-D3(BJ)": -1.3, "rev-vdW-DF2": 0.1, "RPBE": 0.6, "ωB97M-V": -2.9}, "spread_in_decades": 3.8}, {"celsius": 600, "log10_per_second": {"r²SCAN+rVV10": 4.2, "CCSD(T) on a cluster": 2.9, "HSE06-D3(BJ)": 4.3, "rev-vdW-DF2": 5.1, "RPBE": 5.5, "ωB97M-V": 3.4}, "spread_in_decades": 2.2}]}]}, "states": {"about": "All of these are r²SCAN+rVV10's, unless a key names another method. An atom's number is its place in the cell, and a bonded neighbour is any atom within about 1.3 times the sum of the covalent radii, which at a saddle can be a mere contact. Energies count from the surface before the step, with any arriving gas far away. An imaginary wavenumber is from DFT's curvature along a direction that the optimiser's model gave, so its size is a lower limit. Stiff vibrations are the harmonic ones above 1300 cm⁻¹, of the atoms around the reacting bonds alone. A slab's gap and edges are those of the whole thin slab at its k-points, surface states and underside included, so they aren't the material's own. Where a molecule has no bound empty level, its LUMO is a state of its box. The dipole is the whole cell's, and is positive where its positive end is on top.", "in_order": [{"state": "the surface before the step", "is": "a minimum", "lengths_Å": {"Si81–C78": 1.83}, "stiff_vibrations_per_cm": [1379, 1392, 3023, 3027, 3080, 3083], "bonded_neighbours_Å": {"C78": "H113 1.09, H114 1.10, Si81 1.83, Si54 1.83", "Si81": "F115 1.60, O57 1.63, C78 1.83, C85 1.84"}, "bader_charges_e": {"C78": -1.54, "Si81": 3.18}, "gap_eV": {"r²SCAN+rVV10": 6.31, "HSE06-D3(BJ)": 7.14}, "band_edges_from_the_vacuum_eV": {"r²SCAN+rVV10": {"highest_filled": -7.69, "lowest_empty": -1.39}, "HSE06-D3(BJ)": {"highest_filled": -8.39, "lowest_empty": -1.24}}, "dipole_e_Å": 0.1, "angles_deg": {"Si81–C78–Si54": 123}}, {"state": "the arriving gas", "is": "a molecule of HCl", "lengths_Å": {"Cl116–H117": 1.28}, "stiff_vibrations_per_cm": [2973], "bonded_neighbours_Å": {"Cl116": "H117 1.28", "H117": "Cl116 1.28"}, "bader_charges_e": {"Cl116": -0.29, "H117": 0.29}, "homo_lumo_gap_eV": {"r²SCAN+rVV10": 7.77, "HSE06-D3(BJ)": 8.29}}, {"state": "the adsorbed complex", "is": "a minimum off the path, the lowest that was found with the gas whole, which may lie at another site", "energy_eV": -0.51, "lengths_Å": {"Cl116–H117": 1.31, "H117–O97": 1.8, "Cl116–H102": 2.32}, "stiff_vibrations_per_cm": [1376, 1390, 2533, 3022, 3030, 3081, 3081], "bonded_neighbours_Å": {"O97": "H101 0.97, Si73 1.64", "H102": "O98 0.97", "Cl116": "H117 1.31", "H117": "Cl116 1.31"}, "bader_charges_e": {"O97": -1.44, "H102": 0.63, "Cl116": -0.4, "H117": 0.4, "sum over the atoms from the gas": 0.0}, "gap_eV": {"r²SCAN+rVV10": 6.31, "HSE06-D3(BJ)": 7.18}, "dipole_e_Å": -0.08}, {"state": "the path's start", "is": "a minimum", "energy_eV": -0.34, "lengths_Å": {"Si81–Cl116": 4.18, "C78–H117": 3.16, "Cl116–H117": 1.29, "Si81–C78": 1.83}}, {"state": "the saddle", "is": "a saddle", "energy_eV": 1.48, "lengths_Å": {"Si81–Cl116": 2.86, "C78–H117": 1.14, "Cl116–H117": 1.99, "Si81–C78": 2.19}, "angles_deg": {"H117–Cl116–Si81": 39, "C78–Si81–Cl116": 72, "Cl116–H117–C78": 148, "Si81–C78–H117": 56}, "imaginary_wavenumber_per_cm": 146, "stiff_vibrations_per_cm": [1379, 1397, 1444, 2358, 3026, 3078, 3098, 3178], "bonded_neighbours_Å": {"C78": "H113 1.09, H114 1.09, H117 1.14, Si54 1.86, Si81 2.19", "Si81": "F115 1.59, O57 1.62, H117 1.82, C85 1.82, C78 2.19", "Cl116": "none", "H117": "C78 1.14, Si81 1.82"}, "bader_charges_e": {"C78": -1.02, "Si81": 3.12, "Cl116": -0.7, "H117": 0.01, "sum over the atoms from the gas": -0.69}, "gap_eV": {"r²SCAN+rVV10": 4.91, "HSE06-D3(BJ)": 5.76}, "dipole_e_Å": -0.45}, {"state": "the path's end", "is": "a minimum", "energy_eV": -0.05, "lengths_Å": {"Si81–Cl116": 2.06, "C78–H117": 1.08, "Cl116–H117": 2.62, "Si81–C78": 3.13}, "stiff_vibrations_per_cm": [1402, 1447, 1487, 3009, 3087, 3093, 3182, 3198], "bonded_neighbours_Å": {"C78": "H114 1.08, H117 1.08, H113 1.09, Si54 1.81", "Si81": "F115 1.59, O57 1.63, C85 1.84, Cl116 2.06", "Cl116": "Si81 2.06", "H117": "C78 1.08"}, "bader_charges_e": {"C78": -0.81, "Si81": 3.17, "Cl116": -0.78, "H117": 0.01, "sum over the atoms from the gas": -0.77}, "gap_eV": {"r²SCAN+rVV10": 6.49, "HSE06-D3(BJ)": 7.4}, "dipole_e_Å": 0.07}]}, "structures": {"about": "Positions in Å of the reacting groups and the atoms that hold them, with the vacuum along +z. The minima and saddles are r²SCAN+rVV10's. The slab is periodic in its plane, so two bonded atoms may be printed a cell apart.", "the path's start": "Si54 4.57 0.43 11.31; O57 7.32 -1.65 11.65; C78 5.86 0.65 12.59; Si81 7.20 -0.56 12.85; C85 8.76 0.34 13.20; H113 5.39 0.81 13.56; H114 6.36 1.60 12.35; F115 6.79 -1.45 14.16; Cl116 4.91 0.26 16.24; H117 5.38 -0.63 15.44", "the saddle": "Si54 4.63 0.47 11.30; O57 7.47 -1.61 11.84; C78 6.20 0.71 12.27; Si81 7.59 -0.72 13.19; C85 8.88 0.56 13.34; H113 6.35 1.68 12.72; H114 6.94 0.52 11.49; F115 7.70 -1.82 14.32; Cl116 5.55 -0.11 15.10; H117 5.94 0.04 13.16", "the path's end": "Si54 4.69 0.49 11.30; O57 7.70 -1.87 12.21; C78 6.13 0.90 12.31; Si81 8.11 -1.15 13.62; C85 8.88 0.51 13.41; H113 6.57 1.83 11.95; H114 6.84 0.12 12.06; F115 9.07 -2.04 14.52; Cl116 6.41 -1.22 14.78; H117 5.98 0.96 13.38"}, "run_times": ["relaxations with the learned potential PET-MAD and D3(BJ) (115 atoms): 60 s on 8 vCPUs (AMD EPYC).", "r²SCAN+rVV10 relaxation, with the learned potential PET-MAD choosing the steps, 10 runs (115 to 117 atoms): 34 to 201 s each on 16 vCPUs (AMD EPYC, AMD EPYC 9755, Intel Xeon).", "r²SCAN+rVV10 single point, with a search for lower electronic states, 13 runs (115 to 117 atoms): 46 to 163 s each on 16 vCPUs (AMD EPYC, Intel Xeon).", "search for the step's paths with the learned potential PET-MAD and D3(BJ) (117 atoms): 2,175 s on 16 vCPUs (Intel Xeon).", "starts for a second search with the learned potential PET-MAD and D3(BJ) (117 atoms): 262 s on 8 vCPUs (Intel Xeon).", "searches for saddles and their ends with a learned potential, and not DFT (117 atoms): 46 s on one shared H100.", "r²SCAN+rVV10 relaxation of a molecule in the DFT code, with the learned potential PET-MAD choosing the steps (2 atoms): 14 s on 8 vCPUs (AMD EPYC).", "r²SCAN+rVV10 single point of a molecule in the DFT code, with a search for lower electronic states (2 atoms): 14 s on 8 vCPUs (AMD EPYC).", "r²SCAN+rVV10 search for saddles and their ends in the DFT code, with the learned potential PET-MAD choosing the steps (117 atoms): 1,166 s on 16 vCPUs (Intel Xeon).", "search for the lowest product with the learned potential PET-MAD and D3(BJ) (117 atoms): 564 s on 16 vCPUs (AMD EPYC).", "first guesses at the step's saddles with the learned potential PET-MAD and D3(BJ) (117 atoms): 659 s on 16 vCPUs (AMD EPYC).", "relaxations with a learned potential, and not DFT (117 atoms): 46 s on one shared H100.", "checks of the proposed structures with the learned potential PET-MAD and D3(BJ) (117 atoms): 39 s on 8 vCPUs (AMD EPYC).", "rev-vdW-DF2 single point, with a search for lower electronic states, 2 runs (115 to 117 atoms): 46 to 144 s each on 16 vCPUs (AMD EPYC, Intel Xeon).", "RPBE single point, with a search for lower electronic states, 2 runs (115 to 117 atoms): 46 to 50 s each on 16 vCPUs (AMD EPYC 9755, Intel Xeon).", "HSE06-D3(BJ) single point, with a search for lower electronic states, 2 runs (115 to 117 atoms): 211 to 303 s each on 16 vCPUs (AMD EPYC, Intel Xeon).", "ωB97M-V single point, with a search for lower electronic states, 2 runs (115 to 117 atoms): 596 to 878 s each on 16 vCPUs (AMD EPYC, Intel Xeon).", "rev-vdW-DF2 single point of a molecule in the DFT code, with a search for lower electronic states (2 atoms): 11 s on 8 vCPUs (AMD EPYC).", "RPBE single point of a molecule in the DFT code, with a search for lower electronic states (2 atoms): 6 s on 8 vCPUs (AMD EPYC).", "HSE06-D3(BJ) single point of a molecule in the DFT code, with a search for lower electronic states (2 atoms): 11 s on 8 vCPUs (AMD EPYC).", "ωB97M-V single point of a molecule in the DFT code, with a search for lower electronic states (2 atoms): 27 s on 8 vCPUs (AMD EPYC).", "rev-vdW-DF2 single points on 3 structures in the DFT code, with a search for lower electronic states (117 atoms): 122 s on 16 vCPUs (AMD EPYC).", "RPBE single points on 3 structures in the DFT code, with a search for lower electronic states (117 atoms): 90 s on 16 vCPUs (AMD EPYC).", "HSE06-D3(BJ) single points on 3 structures in the DFT code, with a search for lower electronic states (117 atoms): 2,727 s on 16 vCPUs (Intel Xeon).", "ωB97M-V single points on 3 structures in the DFT code, with a search for lower electronic states (117 atoms): 2,561 s on 16 vCPUs (Intel Xeon).", "r²SCAN+rVV10 force constants by finite differences in the DFT code, 4 runs (115 to 117 atoms): 480 to 1,473 s each on 16 vCPUs (AMD EPYC, Intel Xeon, Intel Xeon 6975P-C, Intel Xeon Platinum 8488C).", "r²SCAN+rVV10 force constants by finite differences in the DFT code (2 atoms): 23 s on 8 vCPUs (AMD EPYC).", "single points of a molecule or a capped cluster in HSE06-D3(BJ), ωB97M-V, r²SCAN+rVV10, in a triple-zeta basis, in the DFT code, 7 runs (2 to 17 atoms): 3 to 20 s each on 8 vCPUs (AMD EPYC, AMD EPYC 9755, Intel Xeon).", "CCSD(T) of a molecule or a capped cluster in a triple-zeta basis, with MP2 in a quadruple-zeta one, in the DFT code, 6 runs (15 to 17 atoms): 38 to 87 s each on 16 vCPUs (AMD EPYC, AMD EPYC 9755, Intel Xeon).", "CCSD(T) of a molecule or a capped cluster in a triple-zeta basis, with MP2 in a quadruple-zeta one, in the DFT code (2 atoms): 3 s on 8 vCPUs (AMD EPYC)."]}